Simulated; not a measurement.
{"formula": "SrLaAsSe", "space_group": "R3m", "property": "point defect", "of": {"defect": "Zr on La's site"}, "method": {"name": "HSE06 supercell at one k-point, with the atoms held where r²SCAN+rVV10 left them after a search in PBEsol, and corrected for its size", "program": "VASP 6.6.1, with our DFT code for the band gap and the permittivities, and pydefect 0.10.1 for the correction"}, "notes": ["Charges from +1 to −1 were calculated, in a supercell of 48 atoms whose images lie 11.7 Å apart. There, at one mean-value k-point, away from Γ, VASP relaxed ten defect structures with PBEsol, and then, with r²SCAN+rVV10, the best at each charge that the defect held. A relaxation stops, often at its first step in the second functional, once it is predicted to gain under 4 meV more in the first or 8 meV in the second, and that gain is counted. One that runs out of steps may have up to 50 meV left. The size correction (after Kumagai and Oba) uses a static permittivity of 14.8 to 19.6 by axis.", "Only the nearest neighbours are listed, so longer bonds may be left out.", "A shallow level's depth isn't the hybrid's own, since the model takes its mass and permittivity from the study in r²SCAN.", "The remaining notes are on the crystal's structure and ground state.", "The gap in r²SCAN+rVV10 is typically 20 to 30% too narrow, by our tests."], "caution": "Some of these results are doubtful; see the notes after them.", "structure": {"cell": {"a": 4.402, "c": 21.583}, "sites": [["Sr", "3a", 0, 0, 0], ["La", "3a", 0, 0, 0.4933], ["As", "3a", 0, 0, 0.753], ["Se", "3a", 0, 0, 0.2456]], "relaxed_in": "r²SCAN+rVV10", "starting_structure": "a calculated one from the Alexandria database"}, "values": {"host_band_gap_eV": 1.36, "stable_charges": [1, 0], "transition_levels": [{"charges": "+1/0", "above_valence_band_eV": 1.35, "below_conduction_band_eV": 0.02, "kind": "shallow donor"}]}, "ground_state": {"method": "r²SCAN+rVV10", "program": "our DFT code", "energy_above_hull_meV_per_atom": 65, "magnetic_order": "none"}, "notes_on_the_results": {"notes": ["VASP then ran HSE06 on two of the defect's structures and on the perfect cell, with the atoms held. Those are the states that were stable in r²SCAN or might become so, with any other spin that lay lowest in PBEsol but that neither of the two could hold, and the hybrid hasn't tested any other charge. The valence-band top is the perfect cell's highest level, moved by r²SCAN's step from its k-point to the true top, and the gap of 1.4 eV is HSE06's by our DFT code.", "As the Fermi level rises through the gap, the defect's charge goes from +1 to 0. (+1/0) is shallow: no deeper state of its electron was found, and a hydrogen-like model with a calculated band mass of 0.36 free-electron masses binds it by roughly 0.016 eV. No negative state was found to be stable in the gap.", "Counting from the valence-band top, the study from r²SCAN+rVV10's energies, in the same gap, has (+1/0) shallow, about 0.016 eV from the conduction-band bottom by a hydrogen-like model.", "At a charge of +1, it has 3 As at 2.70 Å and 3 Se at 3.04 Å, where La had 3 As at 3.00 Å and 3 Se at 3.14 Å.", "Where Zr has a partly filled d or f shell, its levels are less sure, since its structures and spins come from semilocal functionals, and a hybrid too can misplace such a shell. Much of the conduction-band bottom lies on La, whose 4f levels r²SCAN+rVV10 misplaces, so the defect's levels are less sure than usual. At a charge of −1 the extra electrons spread widely from each of the search's usual starting structures that settled in PBEsol, whose conduction band lies too low. So four distorted starting structures were relaxed again at a k-point where that band lies 0.27 eV higher. None gave a settled structure with those electrons localised in the gap. A DX centre isn't ruled out."], "on_the_method": {"known_error": "Twenty donors' levels were 0.13 eV from measured ones on average, but the eight deeper than 0.1 eV were 0.3 off and the worst 1.2."}}, "run_times": {"this_property": ["Our DFT code, r²SCAN single point, 2 runs (4 atoms): 5 s (108 k-points) and 9 s (338 k-points) on 4 vCPUs (AMD EPYC).", "Our DFT code, r²SCAN single point with band energies, 3 runs (4 atoms): from 5 s (108 k-points, bands at 8 k-points) to 11 s (108 k-points, bands at 69 k-points) on 4 vCPUs (AMD EPYC), summing to 24 s.", "Our DFT code, HSE06 single point (4 atoms, 108 k-points): 16 s on 16 vCPUs (AMD EPYC).", "Our DFT code, r²SCAN DFPT Γ-point phonons, permittivity and Born charges with their ground state (4 atoms, 196 k-points, further k-points of its own for the field's response): 23 s on 16 vCPUs (AMD EPYC).", "pydefect, finite-size charge corrections, 11 runs: 2 to 3 s each on 4 vCPUs, summing to 28 s.", "Its runs, timed or not, include those on the perfect crystal, and the semilocal search for the defect's structures."]}}